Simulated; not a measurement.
{"series": "The residual resistivity of W (bcc) with C between the sites", "what_changes": "their number", "about": "These values are gathered from the members' own records, and the series may have further members that aren't given here. A pair of members is compared in the methods that have both. The methods disagree on it if two put it in opposite orders, each by more than any stated margin, and it's otherwise too close to tell if one is within that margin. Signs are counted likewise. A percentage is null where the mean size is within the margin. Agreement between methods doesn't show that they're right.", "quantities": [{"quantity": "the residual resistivity, in µΩ·cm", "methods_and_checks": ["The Kubo–Greenwood formula on plane-wave DFT in VASP, with our own extrapolation from an added scattering rate η to none, in three random supercells of about 200 sites, with their atoms at rest after relaxations by a learned potential and then PBEsol. That potential alone chose the place between the sites. The cells' scatter leaves a value unsure by several per cent or more, in all the methods alike, so close members' order is unsure. We didn't calculate whether a crystal would hold so much disorder. We compared about 680 of our results with about 3 defects for each 100 sites, in PBEsol, with the dilute limit by another method and program, which they needn't match exactly. In hosts with ample carriers, about 530 defects with no spin gave a median of 0.99 times that limit, with four fifths between 0.78 and 1.22 times, and all between 0.3 and 2.5. Another 70 weak scatterers, whose limit is under 5 µΩ·cm, gave 0.8 to 2.3 times, and 34 that were run with spin 0.2 to 1.9. In semimetals and other hosts with few carriers, 46 gave 0.1 to 3.3 times. That leaves out the cases that we call unresolved and ten whose guests lay in another place, and no larger amount was compared. The functionals share these errors, so their spread is no bound on them. This method narrowly passed its lab check on crystals. r²SCAN (or PBEsol, for three with moments) was off by a factor of 1.32 on average, where our limit for passing is 1.35, against the measured residual resistivities of 21 crystals with 2 to 26% of vacancies or solutes. It gave 0.6 to 1.3 times the measured value, but 3.5 times for one nitride whose perfect crystal is unstable. It put in the right order all ten pairs that differ only in amount, and whose measured values differ by over 20%. None had interstitials or exchanged atoms, and none was of NiAl, TiN, Ru, Mo, Rh or Ir."], "members": [{"member": "3.0 for each 100 of all its sites", "note": "Spin–orbit coupling, which these values lack, raised the resistivity of a lone defect of their sort by 19% in our other runs.", "r²SCAN": 21.2, "PBEsol": 19.7, "LDA": 18.7}, {"member": "6.0 for each 100 of all its sites", "note": "Spin–orbit coupling, which these values lack, raised the resistivity of a lone defect of their sort by 19% in our other runs.", "r²SCAN": 40.9, "PBEsol": 38.7, "LDA": 37.0}, {"member": "12.0 for each 100 of all its sites", "note": "Spin–orbit coupling, which these values lack, raised the resistivity of a lone defect of their sort by 19% in our other runs.", "r²SCAN": 64.4, "PBEsol": 62.7, "LDA": 61.7}], "agreement": {"margin": 2.0, "all methods": {"on_each_member's_sign": {"agree": 3, "disagree": 0}, "on_each_pair's_order": {"agree": 3, "disagree": 0}}, "PBEsol against r²SCAN": {"on_each_member's_sign": {"agree": 3, "disagree": 0}, "on_each_pair's_order": {"agree": 3, "disagree": 0}, "mean_difference": -1.8, "mean_absolute_difference_as_percent_of_the_mean_size": 4.3, "mean_absolute_difference_in_changes_between_members_as_percent_of_their_mean_size": 1.6}, "LDA against r²SCAN": {"on_each_member's_sign": {"agree": 3, "disagree": 0}, "on_each_pair's_order": {"agree": 3, "disagree": 0}, "mean_difference": -3.03, "mean_absolute_difference_as_percent_of_the_mean_size": 7.2, "mean_absolute_difference_in_changes_between_members_as_percent_of_their_mean_size": 3.2}}}]}